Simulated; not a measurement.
{"formula": "Mg16Al12Sn", "space_group": "Cm", "property": "Bader charges", "method": {"name": "r²SCAN, with Bader's analysis of the density", "program": "our DFT code", "known_error": "In our tests on over 100 crystals, our DFT code's and VASP's mean charges of an element differed by 0.01 e in the median, and by about 0.3 e at most, in perchlorates, where our DFT code's match a calculation with all the electrons."}, "notes": ["Sites are numbered by element in the order of the structure's list, and are given only where an element's atoms differ by 0.05 e or more.", "A Bader charge is not an oxidation state: in a salt it's usually smaller, and in an alloy it also counts how the atoms share the space.", "Our own script averages the atoms' charges, and gives any maximum of the density on a bond between two like atoms of a non-metal or metalloid to those atoms.", "Electrons between the atoms, as in an electride, count as an atom's unless the density has a maximum there.", "The values leave out spin–orbit coupling."], "caution": "The crystal's structure or ground state is in some doubt; see the notes after the results.", "values": {"mean_charges_e": {"Mg": 1.38, "Al": -1.68, "Sn": -1.89}, "charges_of_unlike_sites_e": {"Mg1": 1.38, "Mg2": 1.5, "Mg3": 1.35, "Mg4": 1.37, "Mg5": 1.35, "Mg6": 1.4, "Mg7": 1.39, "Mg8": 1.39, "Mg9": 1.36, "Mg10": 1.33, "Al1": -1.77, "Al2": -1.1, "Al3": -1.86, "Al4": -1.91, "Al5": -1.44, "Al6": -1.58, "Al7": -1.85}, "mean_basin_volumes_Å3": {"Mg": 8.3, "Al": 33.7, "Sn": 39.3}}, "structure": {"cell": {"a": 10.486, "b": 14.643, "c": 9.073, "beta": 124.18}, "sites": [["Mg", "2a", 0, 0, 0], ["Mg", "2a", 0.0013, 0, 0.3434], ["Mg", "2a", 0.3137, 0, 0.0546], ["Mg", "2a", 0.3427, 0, 0.675], ["Mg", "4b", 0.0174, 0.3062, 0.6622], ["Mg", "4b", 0.0399, 0.3606, 0.3442], ["Mg", "4b", 0.201, 0.2014, 0.0262], ["Mg", "4b", 0.3306, 0.3235, 0.3533], ["Mg", "4b", 0.3484, 0.34, 0.7439], ["Mg", "4b", 0.4451, 0.1551, 0.9455], ["Al", "2a", 0.6364, 0, 0.1726], ["Al", "2a", 0.826, 0, 0.5266], ["Al", "4b", 0.0967, 0.0938, 0.7115], ["Al", "4b", 0.1841, 0.1855, 0.5263], ["Al", "4b", 0.2317, 0.4054, 0.9927], ["Al", "4b", 0.2684, 0.0921, 0.3335], ["Al", "4b", 0.497, 0.3149, 0.1568], ["Sn", "2a", 0.628, 0, 0.6537]], "relaxed_in": "r²SCAN", "starting_structure": "a calculated one from the Alexandria database"}, "ground_state": {"method": "r²SCAN", "program": "our DFT code", "energy_above_hull_meV_per_atom": 32, "magnetic_order": "none"}, "notes_on_the_results": {"notes": ["The remaining notes are on the crystal's structure and ground state.", "Learned potentials relaxed some other structures of this formula and put them higher, and DFT didn't calculate them, so one may still be lower."]}, "run_times": {"this_property": ["Our DFT code, r²SCAN single point with Bader charges (29 atoms, 180 k-points): 58 s on 16 vCPUs (AMD EPYC)."]}}